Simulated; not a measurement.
{"formula": "MgCu5In2", "space_group": "P4/mmm", "property": "optical response and colour of a metal", "method": {"name": "r²SCAN", "program": "dft", "known_error": "In our tests on 21 metals, its reflectance near 633 nm missed the measured one by 4 percentage points in the median, but by 19 to 28 in copper, TiN and AuAl₂, and in an earlier test by 38 in VN."}, "notes": ["The spectrum is that of independent particles, without local fields or spin–orbit coupling. The free electrons' damping isn't calculated, but taken as 0.1 eV. The transitions between bands are smeared by 0.1 eV, and their lifetimes, which would smooth peaks and dips, are left out.", "A reflectance is a flat surface's at normal incidence, and the colour is that of its mirror reflection in daylight. They and ε are means over polarisations. The film is free-standing and has that mean ε, and the sunlight is AM1.5G. The sphere is far smaller than the wavelength, and a value for a range is a mean over photon energy. The dip is the lowest clear local minimum from 390 to 750 nm, and its place is only rough.", "r²SCAN puts the filled d bands of Cu too high, so any transitions from them begin too low, in a true metal by some tenths of an eV.", "The lowest plasmon is taken as the first energy at which ε₁ rises through zero with an ε₂ under 2, or under 5 if that zero is sharp. The strongest peak of energy loss can lie far higher. Over 8 eV ε₁ often grazes zero, so the plasmon can be many eV wide, and another zero could have counted. Its energy hasn't been tested against measurement."], "structure": {"cell": {"a": 4.368, "c": 6.178}, "sites": [["Mg", "1a", 0, 0, 0], ["Cu", "1d", 0.5, 0.5, 0.5], ["Cu", "4i", 0, 0.5, 0.2653], ["In", "1b", 0, 0, 0.5], ["In", "1c", 0.5, 0.5, 0]], "relaxed_in": "r²SCAN", "starting_structure": "a calculated one from the Open Quantum Materials Database"}, "values": {"unscreened_plasma_energy_of_free_electrons_eV": 8.03, "least_unscreened_plasma_energy_over_polarisations_eV": 7.73, "polarisation_of_plasmon_and_onset": "none, as they are those of the mean ε", "lowest_plasmon_eV": 12.6, "interband_onset_eV": null, "reflectance_percent": {"450 nm": 59, "550 nm": 52, "633 nm": 41, "650 nm": 39}, "permittivity_at_633_nm": {"ε1": 2.0, "ε2": 11}, "dip_in_reflectance": {"wavelength_nm": 650, "reflectance_percent": 39}, "interband_ε2": {"0.5 eV": 34, "0.75 eV": 11, "1 eV": 4.6, "1.25 eV": 2.3, "1.5 eV": 1.6, "2 eV": 12, "3 eV": 15, "5 eV": 5.3}, "colour_CIELAB": {"L*": 77, "a*": -4, "b*": -8, "C*": 9}, "sunlight_absorbed_by_an_opaque_piece_percent": 27, "daylight_through_a_10_nm_film_percent": 26, "width_of_hyperbolic_range_eV": 0.0, "absorption_of_a_small_sphere_in_water_um2_per_um3": {"400 to 700 nm": 17, "700 to 1350 nm": 4.6}, "mean_interband_ε2_from_800_to_2500_nm": 7.8}, "ground_state": {"method": "r²SCAN", "program": "dft", "energy_above_hull_meV_per_atom": 80, "magnetic_order": "none"}, "notes_on_the_results": {"notes": ["The free electrons' plasma energy is 8.03 eV (8.2 across c and 7.7 along c). The mean ε₁ first rises through zero at 1.88 eV, but with an ε₂ of 7.8 that is too damped to count as a plasmon. The lowest zero that is sharp, or has little loss, is the plasmon at 12.60 eV.", "Up to 8 eV, the mean ε₂ of the transitions between bands has a local peak of 18 at 2.5 eV. It is already over 1 at 0.3 eV, the lowest energy that is looked at, so no onset is given. A clear window, in which it stays under 1 just above the plasmon, is looked for only where the plasmon lies under 5 eV.", "At 633 nm, depending on the polarisation, it reflects 39% across c and 45% along c, a contrast of 6 points.", "Between 0.5 and 5 eV, a small sphere of it in water absorbs with its most prominent peak at 1.79 eV, where its cross-section for each volume is 35 μm² per μm³ and ε is −4.7 + 4.6i for the polarisation that absorbs most. By 5 eV that cross-section has risen further, to 101. The sphere's plasmon needs ε₁ near −3.5 and a small ε₂.", "From 2.14 eV to 2.32 eV, ε₁ is negative for one polarisation and positive for another, and that is the widest of several such stretches. But to count as hyperbolic it has to be larger in size than ε₂ in both, and no such range is 0.05 eV wide. Within that stretch it comes nearest at 2.22 eV, where ε is 1.2 + 17i across c and −1.5 + 20i along c."]}, "run_times": {"this_property": ["r²SCAN single point with independent-particle optics (8 atoms, 490 k-points, 245-point k-mesh for the optics, 104 bands, k·p interpolation between the k-points): 49 s on 4 vCPUs (AMD EPYC)."]}}